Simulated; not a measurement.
{"title": "Ligand swap with a co-reactant, on α-cristobalite SiO₂(101) with 4.9 single silanols per nm²: first SbCl₃ binds at O–H and loses Cl as HCl; and in this step Sb(SiMe₃)₃ binds to the grafted group, whose Cl leaves with one SiMe₃", "sort": "ligand swap with a co-reactant", "process": "Steps of this sort occur in a co-reactant's half-cycle of atomic layer deposition. These molecules and this surface are one of many combinations that were calculated for comparison, and need not be a working process.", "equation": "O–SbCl₂* + Sb(SiMe₃)₃ → O–SbCl(Sb(SiMe₃)₂)* + SiMe₃Cl", "notation": "A star marks what is bound to the surface. The atoms before a grafted atom count the surface's hydrogens that its ligands have taken, and it may be bonded to more. SiMe₃ is trimethylsilyl.", "surface": "α-cristobalite SiO₂(101) with 4.9 single silanols per nm², carrying the product of O–H* + SbCl₃ → O–SbCl₂* + HCl. Its Sb atom is bonded to one O of the face's own", "molecules": ["SbCl₃, antimony trichloride", "Sb(SiMe₃)₃, tris(trimethylsilyl)antimony"], "series": [{"series": "on α-cristobalite SiO₂(101) with 4.9 single silanols per nm²: first MCl₃ binds at O–H and loses Cl as HCl; and in this step Sb(SiMe₃)₃ binds to the grafted group, whose Cl leaves with one SiMe₃", "what_changes": "the central atom M", "here": "Sb"}, {"series": "on α-cristobalite SiO₂(101) with 4.9 single silanols per nm²: first SbL₃ binds at O–H and loses L as HL; and in this step Sb(SiMe₃)₃ binds to the grafted group, whose L leaves with one SiMe₃", "what_changes": "the ligand L", "here": "Cl"}, {"series": "on α-cristobalite SiO₂(101) with 4.9 single silanols per nm²: first SbCl₃ binds at O–H and loses Cl as HCl; and in this step a molecule binds to the grafted group, whose Cl leaves with one SiMe₃", "what_changes": "the molecule", "here": "Sb(SiMe₃)₃"}], "method": {"slab": "The slab was cut from the bulk crystal, with two sheets of tetrahedra. Its lowest layers are held at the bulk's places, and their cut bonds are capped with H. Its top was annealed with the learned potential PET-MAD-S 1.6, and r²SCAN+rVV10 then chose among several forms. The cell has r²SCAN+rVV10's own lattice constants. For this record DFT relaxed all but the 40 held atoms of the slab's 114 (Si₃₂SbH₁₅O₆₄Cl₂), in a periodic cell of 12.86 by 12.86 Å at 99° (1.63 nm²) that is 30 Å high.", "dft": "Plane-wave PAW DFT in our DFT code, with a cutoff of 540 eV (around which the plane waves fade out), the Γ point alone, Gaussian smearing of 0.01 eV and a dipole correction. Each gas is one molecule in a box, at the same cutoff. Structures were converged on r²SCAN+rVV10's own forces, to 0.03 eV/Å unless a doubt says otherwise, by our optimiser, in which a learned potential only chooses the next point. Each energy is then a single point with a search for lower electronic states, magnetic ones included. The values in HSE06-D3(BJ), rev-vdW-DF2, RPBE and ωB97M-V are such single points on r²SCAN+rVV10's structures, and not those methods' own minima or saddles. RPBE has no dispersion term, so can put a state that dispersion binds, as it does a large adsorbed molecule, far too high.", "search": "Paths were searched with the potential PET-MAD (PET-MAD-S 1.6, learned from r²SCAN without spin), with D3(BJ) added. From 2 choices of reacting atoms it relaxed 224 poses with the bonds half made, tried to climb from 36 of them to saddles, and drove the bonds from 20 other starts, and found 37 paths, repeats included. A second learned potential made 190 further searches for saddles and relaxed 200 poses of the adsorbed gas. The path that is given began as the second potential's proposal. 8 of the lowest paths were then tried in DFT. The record gives one that runs downhill from the gas if there is one, and otherwise the lowest, preferring those without side reactions. Each saddle has a negative curvature in DFT, and was followed down on both sides. A lower path, or another reaction altogether, may exist. Any barrier between the gas and the path's start wasn't searched for in DFT.", "zero_point_terms": "They are harmonic, from the vibrations of 20 atoms at and around the reacting bonds, with all the others held. Each is for r²SCAN+rVV10's own states, and needn't suit a method whose value is between others. None is given for a value whose free molecule isn't wholly among those atoms.", "warnings": "The optimiser's points go through the program's interface for dynamics, which can warn of a trajectory's energy whenever the search jumps to an unrelated structure. A real change of electronic state at a given structure shows against its single point, and is then listed as a doubt."}, "known_errors": ["This sort of step hasn't been checked against measurements. Where 17 of our saddles' energies from the gas were set against experiments, mostly for small molecules on silicon and metals, r²SCAN+rVV10 was off by 0.38 eV on average (70% of their mean size), and too low in 16. On the same structures the error was 0.30 eV (55%) in rev-vdW-DF2, 0.28 eV (51%) in RPBE.", "In 97 random steps of this kind, searched with one potential, a second search with twice the tries found a path more than 0.1 eV lower, or one with no barrier, in 16, where barriers averaged 0.9 eV. Three slower ones hadn't ended, and neither search can find a mechanism that wasn't among its routes.", "On our structures, mostly of non-metals, VASP's single points repeated 133 of r²SCAN+rVV10's barriers to 0.008 eV on average (1% of their mean size), and 159 reaction energies to 0.012 eV (1%). A finer k-mesh moved such values by under 0.01 eV on average (under 1%), and by 0.17 eV at most.", "Energies are electronic ones, extrapolated to no smearing, with no zero-point, thermal or entropy terms and no spin–orbit coupling. They hold for this slab and coverage, and the slab's size wasn't varied for this case."], "reacting_bonds": {"site_and_mechanism": "through a ring of four atoms", "bonds_to_form": ["Sb112–Sb115", "Si117–Cl113"], "bonds_to_break": ["Sb115–Si117"], "bonds_free_to_break_or_stay": ["Sb112–Cl113"]}, "outcome": "One saddle was found on the path.", "values": [{"quantity": "barrier", "definition": "The energy of the saddle less that of the path's start.", "eV": {"r²SCAN+rVV10": 0.92, "HSE06-D3(BJ)": 0.93, "rev-vdW-DF2": 0.83, "RPBE": 0.76, "ωB97M-V": 0.88}, "agreement": "The slab's 4 methods with dispersion span 0.10 eV, or 11% of r²SCAN+rVV10's value.", "zero_point_term_to_add_eV": {"r²SCAN+rVV10": -0.01}}, {"quantity": "saddle's energy from the gas", "definition": "The energy of the saddle less that of the reactants apart. It's negative where the saddle lies below the gas's level.", "eV": {"r²SCAN+rVV10": -0.16, "HSE06-D3(BJ)": -0.39, "rev-vdW-DF2": -0.13, "RPBE": 1.24, "ωB97M-V": -0.14}, "agreement": "The slab's 4 methods with dispersion agree on the sign, and span 0.26 eV, or 162% of r²SCAN+rVV10's value. RPBE, without dispersion, has the opposite sign to r²SCAN+rVV10."}, {"quantity": "reverse barrier", "definition": "The energy of the saddle less that of the path's end.", "eV": {"r²SCAN+rVV10": 1.52, "HSE06-D3(BJ)": 1.55, "rev-vdW-DF2": 1.42, "RPBE": 1.28, "ωB97M-V": 1.66}, "agreement": "The slab's 4 methods with dispersion span 0.24 eV, or 16% of r²SCAN+rVV10's value.", "zero_point_term_to_add_eV": {"r²SCAN+rVV10": -0.01}}, {"quantity": "largest rise", "definition": "Each method's own largest rise from one state to a later one, between the reactants and the products, among the states that it calculated. In r²SCAN+rVV10 it's from the path's start to the saddle.", "eV": {"r²SCAN+rVV10": 0.92, "HSE06-D3(BJ)": 0.93, "rev-vdW-DF2": 0.83, "RPBE": 1.24, "ωB97M-V": 0.88}, "agreement": "The slab's 4 methods with dispersion span 0.10 eV, or 11% of r²SCAN+rVV10's value.", "zero_point_term_to_add_eV": {"r²SCAN+rVV10": -0.01}}, {"quantity": "adsorption energy", "definition": "The energy of the path's start less that of the reactants apart. It's negative where the gas binds. In that state Sb112–Sb115 formed already, though none of the step's bonds has parted. Only places near the reacting sites were searched.", "eV": {"r²SCAN+rVV10": -1.08, "HSE06-D3(BJ)": -1.32, "rev-vdW-DF2": -0.96, "RPBE": 0.48, "ωB97M-V": -1.02}, "agreement": "The slab's 4 methods with dispersion agree on the sign, and span 0.36 eV, or 33% of r²SCAN+rVV10's value. RPBE, without dispersion, has the opposite sign to r²SCAN+rVV10."}, {"quantity": "reaction energy", "definition": "The energy of the products apart less that of the reactants apart. It's negative where the step releases energy. The surface after was relaxed from this path's end, and may not be in its lowest form.", "eV": {"r²SCAN+rVV10": -1.01, "HSE06-D3(BJ)": -1.15, "rev-vdW-DF2": -0.92, "RPBE": -0.42, "ωB97M-V": -1.05}, "agreement": "The slab's 4 methods with dispersion agree on the sign, and span 0.23 eV, or 23% of r²SCAN+rVV10's value. RPBE, without dispersion, has the same sign as r²SCAN+rVV10."}, {"quantity": "reaction energy before anything leaves", "definition": "The energy of the path's end less that of the reactants apart.", "eV": {"r²SCAN+rVV10": -1.68, "HSE06-D3(BJ)": -1.94, "rev-vdW-DF2": -1.55, "RPBE": -0.04, "ωB97M-V": -1.8}, "agreement": "The slab's 4 methods with dispersion agree on the sign, and span 0.39 eV, or 23% of r²SCAN+rVV10's value. RPBE, without dispersion, has the same sign as r²SCAN+rVV10."}, {"quantity": "desorption energy of what leaves", "definition": "The energy of the products apart less that of the path's end. It includes the surface's relaxation afterwards, and no barrier to it was searched for.", "eV": {"r²SCAN+rVV10": 0.67, "HSE06-D3(BJ)": 0.79, "rev-vdW-DF2": 0.63, "RPBE": -0.38, "ωB97M-V": 0.75}, "agreement": "The slab's 4 methods with dispersion agree on the sign, and span 0.16 eV, or 24% of r²SCAN+rVV10's value. RPBE, without dispersion, has the opposite sign to r²SCAN+rVV10.", "zero_point_term_to_add_eV": {"r²SCAN+rVV10": -0.03}}], "rate_constants": {"about": "log₁₀ of rates in s⁻¹ over one saddle at one site, by harmonic transition-state theory. Each takes its method's energies, and r²SCAN+rVV10's quantum vibrations of the atoms that the zero-point terms cover, with those under 50 cm⁻¹ raised to that. The spread is that of the methods with dispersion. It isn't the whole error, since tunnelling, other paths, anharmonic motion and the other atoms' entropy are left out. None is given where a barrier is too low for the theory, or from a molecule that the method binds by under 3kT. They haven't been checked against measurements, and aren't rates of growth or etching.", "tables": [{"of": "From the path's start over the saddle. The molecule can desorb instead, so this doesn't rank gases by how readily they react.", "rates": [{"celsius": 100, "log10_per_second": {"r²SCAN+rVV10": 0.2, "HSE06-D3(BJ)": 0.1, "rev-vdW-DF2": 1.5, "RPBE": null, "ωB97M-V": 0.8}, "spread_in_decades": 1.4}, {"celsius": 200, "log10_per_second": {"r²SCAN+rVV10": 2.8, "HSE06-D3(BJ)": 2.7, "rev-vdW-DF2": 3.8, "RPBE": null, "ωB97M-V": 3.3}, "spread_in_decades": 1.1}, {"celsius": 300, "log10_per_second": {"r²SCAN+rVV10": 4.5, "HSE06-D3(BJ)": 4.5, "rev-vdW-DF2": 5.4, "RPBE": null, "ωB97M-V": 4.9}, "spread_in_decades": 0.9}, {"celsius": 400, "log10_per_second": {"r²SCAN+rVV10": 5.7, "HSE06-D3(BJ)": 5.7, "rev-vdW-DF2": 6.4, "RPBE": null, "ωB97M-V": 6.0}, "spread_in_decades": 0.7}]}, {"of": "Backwards from the path's end over the saddle. The molecule can desorb instead, so this doesn't rank gases by how readily they react.", "rates": [{"celsius": 100, "log10_per_second": {"r²SCAN+rVV10": -8.3, "HSE06-D3(BJ)": -8.7, "rev-vdW-DF2": -7.0, "RPBE": null, "ωB97M-V": -10.2}, "spread_in_decades": 3.2}, {"celsius": 200, "log10_per_second": {"r²SCAN+rVV10": -3.9, "HSE06-D3(BJ)": -4.3, "rev-vdW-DF2": -2.9, "RPBE": null, "ωB97M-V": -5.5}, "spread_in_decades": 2.6}, {"celsius": 300, "log10_per_second": {"r²SCAN+rVV10": -1.1, "HSE06-D3(BJ)": -1.4, "rev-vdW-DF2": -0.3, "RPBE": null, "ωB97M-V": -2.4}, "spread_in_decades": 2.1}, {"celsius": 400, "log10_per_second": {"r²SCAN+rVV10": 0.8, "HSE06-D3(BJ)": 0.6, "rev-vdW-DF2": 1.5, "RPBE": null, "ωB97M-V": -0.3}, "spread_in_decades": 1.8}]}]}, "notes": ["A separate search over sites and conformers found no product of this equation alone that lies more than 0.05 eV below this path's."], "states": {"about": "All of these are r²SCAN+rVV10's, unless a key names another method. An atom's number is its place in the cell, and a bonded neighbour is any atom within about 1.3 times the sum of the covalent radii, which at a saddle can be a mere contact. Energies count from the surface before the step, with any arriving gas far away. An imaginary wavenumber is from DFT's curvature along a direction that the optimiser's model gave, so its size is a lower limit. A slab's gap and edges are those of the whole thin slab at its k-points, surface states and underside included, so they aren't the material's own. Where a molecule has no bound empty level, its LUMO is a state of its box. The dipole is the whole cell's, and is positive where its positive end is on top.", "in_order": [{"state": "the surface before the step", "is": "a minimum", "lengths_Å": {"Sb112–Cl113": 2.36}, "bonded_neighbours_Å": {"Sb112": "O98 1.93, Cl113 2.36, Cl114 2.41", "Cl113": "Sb112 2.36"}, "bader_charges_e": {"Sb112": 1.85, "Cl113": -0.57}, "gap_eV": {"r²SCAN+rVV10": 5.23, "HSE06-D3(BJ)": 5.95}, "band_edges_from_the_vacuum_eV": {"r²SCAN+rVV10": {"highest_filled": -7.59, "lowest_empty": -2.35}, "HSE06-D3(BJ)": {"highest_filled": -8.07, "lowest_empty": -2.12}}, "dipole_e_Å": -0.2}, {"state": "the arriving gas", "is": "a molecule of Si₃SbC₉H₂₇", "lengths_Å": {"Sb115–Si117": 2.58}, "bonded_neighbours_Å": {"Sb115": "Si117 2.58, Si143 2.58, Si130 2.58", "Si117": "C118 1.88, C116 1.88, C119 1.88, Sb115 2.58"}, "bader_charges_e": {"Sb115": -0.41, "Si117": 2.31}, "homo_lumo_gap_eV": {"r²SCAN+rVV10": 4.91, "HSE06-D3(BJ)": 4.94}}, {"state": "the path's start", "is": "a minimum", "energy_eV": -1.08, "lengths_Å": {"Sb112–Sb115": 2.89, "Si117–Cl113": 3.71, "Sb115–Si117": 2.6, "Sb112–Cl113": 2.62}, "bonded_neighbours_Å": {"Sb112": "O98 1.94, Cl113 2.62, Cl114 2.64, Sb115 2.89", "Cl113": "Sb112 2.62", "Sb115": "Si130 2.59, Si117 2.60, Si143 2.61, Sb112 2.89", "Si117": "C116 1.86, C119 1.87, C118 1.87, Sb115 2.60"}, "bader_charges_e": {"Sb112": 1.48, "Cl113": -0.68, "Sb115": -0.54, "Si117": 2.47, "sum over the atoms from the gas": 0.66}, "gap_eV": {"r²SCAN+rVV10": 3.87, "HSE06-D3(BJ)": 4.47}, "dipole_e_Å": 1.32}, {"state": "the saddle", "is": "a saddle", "energy_eV": -0.16, "lengths_Å": {"Sb112–Sb115": 2.84, "Si117–Cl113": 2.44, "Sb115–Si117": 3.04, "Sb112–Cl113": 2.97}, "angles_deg": {"Si117–Sb115–Sb112": 102, "Cl113–Sb112–Sb115": 69, "Sb115–Si117–Cl113": 73, "Sb112–Cl113–Si117": 115}, "imaginary_wavenumber_per_cm": 104, "bonded_neighbours_Å": {"Sb112": "O98 1.95, Cl114 2.53, Cl113 2.97, Sb115 2.84", "Cl113": "Si117 2.44, Sb112 2.97", "Sb115": "Si130 2.58, Si143 2.60, Si117 3.04, Sb112 2.84", "Si117": "C116 1.86, C119 1.87, C118 1.89, Cl113 2.44, Sb115 3.04"}, "bader_charges_e": {"Sb112": 1.37, "Cl113": -0.72, "Sb115": -0.41, "Si117": 2.67}, "gap_eV": {"r²SCAN+rVV10": 3.5, "HSE06-D3(BJ)": 4.07}, "dipole_e_Å": 0.89}, {"state": "the path's end", "is": "a minimum", "energy_eV": -1.68, "lengths_Å": {"Sb112–Sb115": 2.82, "Si117–Cl113": 2.12, "Sb115–Si117": 4.78, "Sb112–Cl113": 6.39}, "bonded_neighbours_Å": {"Sb112": "O98 1.96, Cl114 2.46, Sb115 2.82", "Cl113": "Si117 2.12", "Sb115": "Si130 2.58, Si143 2.59, Sb112 2.82", "Si117": "C119 1.85, C116 1.86, C118 1.86, Cl113 2.12"}, "bader_charges_e": {"Sb112": 1.29, "Cl113": -0.8, "Sb115": -0.38, "Si117": 2.94}, "gap_eV": {"r²SCAN+rVV10": 3.34, "HSE06-D3(BJ)": 3.91}, "dipole_e_Å": 0.42}, {"state": "the surface after the step", "is": "a minimum", "lengths_Å": {"Sb112–Sb115": 2.84}, "bonded_neighbours_Å": {"Sb112": "O98 1.96, Cl114 2.44, Sb115 2.84", "Sb115": "Si130 2.58, Si143 2.59, Sb112 2.84"}, "bader_charges_e": {"Sb112": 1.32, "Sb115": -0.46}, "gap_eV": {"r²SCAN+rVV10": 3.54, "HSE06-D3(BJ)": 4.1}, "band_edges_from_the_vacuum_eV": {"r²SCAN+rVV10": {"highest_filled": -5.5, "lowest_empty": -1.96}, "HSE06-D3(BJ)": {"highest_filled": -5.82, "lowest_empty": -1.72}}, "dipole_e_Å": 0.43}, {"state": "the leaving gas", "is": "a molecule of SiC₃H₉Cl", "lengths_Å": {"Si117–Cl113": 2.08}, "bonded_neighbours_Å": {"Cl113": "Si117 2.08", "Si117": "C119 1.86, C116 1.86, C118 1.86, Cl113 2.08"}, "bader_charges_e": {"Cl113": -0.81, "Si117": 2.96}, "homo_lumo_gap_eV": {"r²SCAN+rVV10": 7.08, "HSE06-D3(BJ)": 7.35}}]}, "structures": {"about": "Positions in Å of the reacting groups and the atoms that hold them, with the vacuum along +z. The slab is periodic in its plane, so two bonded atoms may be printed a cell apart. The minima and saddles are r²SCAN+rVV10's.", "the path's start": "O98 1.00 11.06 13.97; Sb112 1.77 11.65 15.64; Cl113 3.35 9.57 15.55; Cl114 -0.39 13.11 16.01; Sb115 0.33 10.04 17.55; C116 1.67 6.67 16.97; Si117 1.58 7.90 18.36; C118 0.57 7.20 19.77; C119 3.27 8.40 18.99; H120 2.06 7.10 16.04; H121 0.69 6.23 16.75; H122 2.34 5.86 17.26; H123 0.58 7.84 20.65; H124 1.02 6.24 20.06; H125 -0.46 7.01 19.49; H126 3.19 9.12 19.81; H127 3.88 8.84 18.20; H128 3.78 7.52 19.38; C129 1.36 12.97 19.39; Si130 0.03 11.68 19.53; C131 0.22 10.72 21.13; C132 -1.68 12.43 19.45; H133 1.31 13.66 20.24; H134 2.36 12.53 19.39; H135 1.25 13.56 18.48; H136 -0.54 9.94 21.23; H137 1.20 10.24 21.21; H138 0.11 11.40 21.98; H139 -1.81 13.12 20.30; H140 -1.81 12.99 18.53; H141 -2.46 11.67 19.51; C142 -2.94 10.76 16.08; Si143 -1.92 9.26 16.47; C144 -1.24 8.28 15.06; C145 -2.76 8.15 17.72; H146 -2.50 11.33 15.27; H147 -3.93 10.41 15.77; H148 -3.05 11.41 16.95; H149 -2.05 7.71 14.60; H150 -0.80 8.92 14.30; H151 -0.48 7.57 15.40; H152 -3.72 7.85 17.29; H153 -2.96 8.64 18.67; H154 -2.19 7.24 17.90", "the saddle": "O98 1.06 10.94 14.04; Sb112 1.74 11.74 15.68; Cl113 3.73 9.56 15.99; Cl114 -0.37 13.09 16.02; Sb115 0.80 9.77 17.49; C116 2.44 6.66 15.82; Si117 2.96 7.65 17.31; C118 2.07 7.00 18.84; C119 4.76 7.42 17.78; H120 1.61 7.12 15.28; H121 2.12 5.66 16.14; H122 3.27 6.56 15.12; H123 2.22 7.64 19.71; H124 2.49 6.01 19.08; H125 1.00 6.90 18.67; H126 5.10 8.19 18.48; H127 5.42 7.44 16.91; H128 4.87 6.45 18.28; C129 1.81 12.70 19.39; Si130 0.55 11.32 19.54; C131 0.91 10.30 21.07; C132 -1.17 12.05 19.66; H133 1.82 13.30 20.30; H134 2.82 12.31 19.23; H135 1.57 13.37 18.56; H136 0.24 9.44 21.15; H137 1.94 9.91 21.06; H138 0.79 10.90 21.97; H139 -1.24 12.69 20.54; H140 -1.40 12.65 18.78; H141 -1.93 11.28 19.75; C142 -2.72 10.54 16.39; Si143 -1.62 9.11 16.82; C144 -1.33 7.96 15.39; C145 -2.31 8.17 18.30; H146 -2.37 11.05 15.49; H147 -3.71 10.13 16.17; H148 -2.81 11.27 17.20; H149 -2.28 7.56 15.04; H150 -0.86 8.49 14.56; H151 -0.69 7.13 15.68; H152 -3.29 7.76 18.02; H153 -2.45 8.82 19.17; H154 -1.67 7.34 18.59", "the path's end": "O98 1.29 11.38 13.72; Sb112 2.18 11.91 15.39; Cl113 5.86 6.81 16.56; Cl114 -0.01 12.57 16.29; Sb115 2.56 9.25 16.26; C116 3.33 5.34 15.32; Si117 4.75 5.01 16.47; C118 4.13 4.71 18.19; C119 5.93 3.70 15.91; H120 2.77 6.22 15.64; H121 2.65 4.48 15.33; H122 3.64 5.50 14.29; H123 4.94 4.68 18.92; H124 3.59 3.76 18.23; H125 3.43 5.50 18.50; H126 6.67 3.50 16.69; H127 6.47 4.00 15.01; H128 5.39 2.78 15.69; C129 5.38 10.62 17.97; Si130 3.66 10.07 18.45; C131 3.75 8.63 19.64; C132 2.75 11.51 19.24; H133 5.93 10.98 18.85; H134 5.95 9.79 17.54; H135 5.36 11.43 17.24; H136 2.75 8.26 19.90; H137 4.31 7.80 19.20; H138 4.25 8.93 20.56; H139 3.25 11.79 20.17; H140 2.74 12.39 18.59; H141 1.71 11.26 19.48; C142 -0.47 9.52 18.47; Si143 0.15 8.62 16.95; C144 -0.92 8.96 15.46; C145 0.20 6.78 17.31; H146 -0.48 10.60 18.32; H147 -1.49 9.19 18.68; H148 0.14 9.30 19.34; H149 -1.93 8.58 15.60; H150 -0.99 10.03 15.25; H151 -0.51 8.48 14.56; H152 -0.79 6.45 17.63; H153 0.91 6.54 18.11; H154 0.48 6.21 16.42"}, "run_times": ["search for the lowest product with the learned potential PET-MAD and D3(BJ), 2 runs (116 to 154 atoms): 413 to 676 s each on 16 vCPUs (AMD EPYC, Intel Xeon).", "first guesses at the step's saddles with the learned potential PET-MAD and D3(BJ), 2 runs (116 to 154 atoms): 324 to 715 s each on 16 vCPUs (AMD EPYC, Intel Xeon).", "relaxations with a learned potential, and not DFT, 3 runs (114 to 154 atoms): 40 to 60 s each on one shared H100.", "checks of the proposed structures with the learned potential PET-MAD and D3(BJ), 3 runs (116 to 154 atoms): 36 to 1,928 s each on 8 vCPUs (AMD EPYC).", "r²SCAN+rVV10 relaxation in our DFT code, with the learned potential PET-MAD choosing the steps, 16 runs (112 to 154 atoms): 32 to 480 s each on 16 vCPUs (AMD EPYC, Intel Xeon).", "r²SCAN+rVV10 single point in our DFT code, with a search for lower electronic states, 19 runs (112 to 154 atoms): 43 to 360 s each on 16 vCPUs (AMD EPYC, Intel Xeon, Intel Xeon 6975P-C).", "r²SCAN+rVV10 relaxation of a molecule in our DFT code, with the learned potential PET-MAD choosing the steps, 2 runs (4 to 14 atoms): 45 to 65 s each on 8 vCPUs (Intel Xeon).", "r²SCAN+rVV10 single point of a molecule in our DFT code, with a search for lower electronic states, 2 runs (4 to 14 atoms): 26 to 45 s each on 8 vCPUs (AMD EPYC 9755).", "search for the step's paths with the learned potential PET-MAD and D3(BJ) (154 atoms): 10,052 s on 16 vCPUs (AMD EPYC).", "searches for saddles and their ends with a learned potential, and not DFT, 3 runs (154 atoms): 43 to 281 s each on one shared H100.", "turning groups about their bonds, with no energies: 3 s on 4 vCPUs (AMD EPYC).", "r²SCAN+rVV10 relaxation of a molecule in our DFT code, with the learned potential PET-MAD choosing the steps (40 atoms): 32 s on 16 vCPUs (AMD EPYC).", "r²SCAN+rVV10 single point of a molecule in our DFT code, with a search for lower electronic states (40 atoms): 91 s on 16 vCPUs (Intel Xeon).", "r²SCAN+rVV10 search for saddles and their ends in our DFT code, with the learned potential PET-MAD choosing the steps (154 atoms): 2,696 s on 16 vCPUs (AMD EPYC).", "rev-vdW-DF2 single point of a molecule in our DFT code, with a search for lower electronic states (40 atoms): 25 s on 16 vCPUs (AMD EPYC).", "RPBE single point of a molecule in our DFT code, with a search for lower electronic states (40 atoms): 51 s on 16 vCPUs (Intel Xeon).", "HSE06-D3(BJ) single point of a molecule in our DFT code, with a search for lower electronic states (40 atoms): 102 s on 16 vCPUs (AMD EPYC).", "ωB97M-V single point of a molecule in our DFT code, with a search for lower electronic states (40 atoms): 185 s on 16 vCPUs (AMD EPYC).", "rev-vdW-DF2 single point of a molecule in our DFT code, with a search for lower electronic states (14 atoms): 30 s on 8 vCPUs (AMD EPYC 9755).", "RPBE single point of a molecule in our DFT code, with a search for lower electronic states (14 atoms): 14 s on 8 vCPUs (AMD EPYC).", "HSE06-D3(BJ) single point of a molecule in our DFT code, with a search for lower electronic states (14 atoms): 29 s on 8 vCPUs (AMD EPYC).", "ωB97M-V single point of a molecule in our DFT code, with a search for lower electronic states (14 atoms): 73 s on 8 vCPUs (AMD EPYC).", "rev-vdW-DF2 single point in our DFT code, with a search for lower electronic states (114 atoms): 86 s on 16 vCPUs (Intel Xeon).", "RPBE single point in our DFT code, with a search for lower electronic states (114 atoms): 28 s on 16 vCPUs (AMD EPYC).", "HSE06-D3(BJ) single point in our DFT code, with a search for lower electronic states (114 atoms): 17 s on one H100.", "ωB97M-V single point in our DFT code, with a search for lower electronic states (114 atoms): 44 s on one H100.", "rev-vdW-DF2 single points on 4 structures in our DFT code, with a search for lower electronic states (154 atoms): 226 s on 16 vCPUs (AMD EPYC).", "RPBE single points on 4 structures in our DFT code, with a search for lower electronic states (154 atoms): 222 s on 16 vCPUs (AMD EPYC).", "HSE06-D3(BJ) single points on 4 structures in our DFT code, with a search for lower electronic states (154 atoms): 75 s on one H100.", "ωB97M-V single points on 4 structures in our DFT code, with a search for lower electronic states (154 atoms): 142 s on one H100.", "r²SCAN+rVV10 force constants by finite differences in our DFT code, 6 runs (40 to 154 atoms): 287 to 2,018 s each on 16 vCPUs (AMD EPYC, Intel Xeon 6975P-C).", "r²SCAN+rVV10 force constants by finite differences in our DFT code (14 atoms): 540 s on 8 vCPUs (AMD EPYC 9755)."]}